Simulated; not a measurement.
{"formula": "Li8Ta2O9", "space_group": "P-1", "property": "large polarons", "method": {"name": "r²SCAN, by Fröhlich's model and Feynman's solution of it, from the band masses, the Born charges and the vibrations at Γ", "program": "dft", "known_error": "In our tests on six simple semiconductors and halides, the electrons' coupling lay within 20% of the value that follows from measurements in five (listed by Devreese, arXiv:cond-mat/0004497) and was half of it in CuCl (whose measured phonon we took from memory), and holes, edges of d or f bands and compounds of Pb, Bi or Po weren't tested."}, "notes": ["Spin–orbit coupling is left out. Where an edge is made of the levels of Ta, other than s levels, it can change that carrier's mass severalfold, and the other values change with the mass.", "Masses are in electron masses, at the polar phonons' energy from each band edge, and α is the Fröhlich coupling. The model leaves out short-range forces, which can trap a carrier whatever its α.", "Here k is in the reciprocal vectors of the cell that is given.", "The remaining notes are on the crystal's structure and ground state.", "In a wide-gap oxide of Ti, V, Nb, Ta, Mo or W, the gap in r²SCAN is typically 0 to 15% below the measured edge of absorption, by our tests."], "structure": {"cell": {"a": 5.846, "b": 8.753, "c": 15.172, "alpha": 87.21, "beta": 79.21, "gamma": 70.63}, "sites": [["Li", "2i", 0.0259, 0.1259, 0.0415], ["Li", "2i", 0.0695, 0.6217, 0.4637], ["Li", "2i", 0.0909, 0.878, 0.7354], ["Li", "2i", 0.0976, 0.4095, 0.1404], ["Li", "2i", 0.1726, 0.6242, 0.237], ["Li", "2i", 0.1753, 0.8704, 0.5369], ["Li", "2i", 0.2061, 0.3729, 0.9603], ["Li", "2i", 0.242, 0.9095, 0.3479], ["Li", "2i", 0.287, 0.6269, 0.0493], ["Li", "2i", 0.2897, 0.3757, 0.764], ["Li", "2i", 0.3292, 0.1295, 0.4459], ["Li", "2i", 0.3716, 0.8388, 0.1587], ["Li", "2i", 0.4188, 0.379, 0.5219], ["Li", "2i", 0.4405, 0.877, 0.9794], ["Li", "2i", 0.4481, 0.1237, 0.2623], ["Li", "2i", 0.4727, 0.6602, 0.6468], ["Ta", "2i", 0.0077, 0.375, 0.3487], ["Ta", "2i", 0.1403, 0.1231, 0.8558], ["Ta", "2i", 0.2427, 0.129, 0.6391], ["Ta", "2i", 0.391, 0.6254, 0.8543], ["O", "2i", 0.0223, 0.355, 0.857], ["O", "2i", 0.0361, 0.1384, 0.5549], ["O", "2i", 0.0408, 0.874, 0.2524], ["O", "2i", 0.1021, 0.3766, 0.6591], ["O", "2i", 0.1005, 0.6351, 0.9401], ["O", "2i", 0.1304, 0.1434, 0.3433], ["O", "2i", 0.1459, 0.8889, 0.0632], ["O", "2i", 0.194, 0.6238, 0.7496], ["O", "2i", 0.205, 0.3852, 0.4359], ["O", "2i", 0.2641, 0.8733, 0.8414], ["O", "2i", 0.277, 0.6128, 0.5605], ["O", "2i", 0.3088, 0.3724, 0.247], ["O", "2i", 0.3413, 0.1117, 0.9426], ["O", "2i", 0.3591, 0.8968, 0.6425], ["O", "2i", 0.4217, 0.1255, 0.7501], ["O", "2i", 0.4231, 0.3627, 0.0569], ["O", "2i", 0.4753, 0.8556, 0.441], ["O", "2i", 0.4886, 0.6056, 0.1559]], "relaxed_in": "r²SCAN", "starting_structure": "a guess, made by putting other elements into another crystal's structure, and relaxing or resizing it with learned potentials"}, "values": {"electron_frohlich_coupling": 3.97, "electron_polaron_binding_meV": 345, "electron_polaron_mass_m_e": null, "hole_frohlich_coupling": null, "hole_polaron_binding_meV": null, "hole_polaron_mass_m_e": null, "mean_longitudinal_polar_phonon_meV": 81}, "ground_state": {"method": "r²SCAN", "program": "dft", "energy_above_hull_meV_per_atom": 0, "magnetic_order": "none"}, "notes_on_the_results": {"notes": ["ε∞ is 3.46 and ε₀ is 16.6, and 1/ε∞ − 1/ε₀, as a mean over directions, is 0.229. The longitudinal polar modes that screen most lie between 49 and 102 meV.", "Electrons, at Γ: the conductivity mass is 1.4, and α uses ⟨√m⟩² = 1.8. Summed over the polar modes, α is 3.97, and with a mean phonon of 82 meV the length √(ħ/2mω) is 5.1 Å. The polaron is bound by 345 meV, and its mass is 6.9. With the band's anisotropy, the coupling adds to the polaron's mass, to first order, as α = 6.02 would in a round band. By direction and band, the masses run from about 0.53 to 21 or more, so one mass stands for them only roughly. The polaron's mass counts as no value, since at so strong a coupling it rises steeply with any error in α, and the carrier may trap itself. Many carriers would lie further from the edge than the band was followed, so the conductivity mass and the polaron's mass are rough.", "Holes, at the zone-boundary point k = (0, 0.5, −0.5): the conductivity mass is 11, and α uses ⟨√m⟩² = 9.6, over 3 bands. Summed over the polar modes, α is 9.32, and with a mean phonon of 81 meV the length √(ħ/2mω) is 2.2 Å. The polaron is bound by 985 meV, and its mass is 1100. With the band's anisotropy, the coupling adds to the polaron's mass, to first order, as α = 11.29 would in a round band. The bands' mixing, which is left out, would make the polaron heavier. By direction and band, the masses run from about 1.8 to 87 or more, so one mass stands for them only roughly. The polaron's binding and mass are unsure, since so strongly coupled a carrier may well trap itself and hop, which a large polaron's model doesn't describe. The conductivity mass and the polaron's mass are unsure, since they depend on how the band is interpolated and averaged between the calculated directions. None of these numbers for the holes counts as a value, since in some directions their band turns back short of the energy at which its mass is fitted, so that the fitted masses jump from one direction to the next, and since in r²SCAN another valley at a point near k = (0.11, 0.09, 0.42), or a flat stretch of the band, lies within 0.05 eV of their edge, and the model leaves that out.", "Each band within 0.12 eV of an edge is calculated out to 0.4 Å⁻¹ from it, and interpolated smoothly between the calculated directions. The conductivity mass is from the carriers' mean squared speed in those bands, by Boltzmann's weights. Their kT is set to two fifths of the phonons' energy, so that a parabolic band's current would be carried at that energy.", "For the coupling and the range of masses, a band is taken as a parabola in each direction, which understates α and the polaron's mass where it flattens further out. Where it doesn't reach the phonons' energy, the parabola is fitted where it comes nearest to that, and is rough. In the coupling, a split-off band counts by its Boltzmann factor at 300 K, or is left out if it's over 0.04 eV away and flat in some direction. A polaron's mass is the conductivity mass times the factor that Feynman's whole solution gives for the ellipsoid that best fits its band."]}, "run_times": {"this_property": ["r²SCAN DFPT Γ-point phonons, permittivity and Born charges with their ground state (76 atoms, 16 k-points, further k-points of its own for the field's response): 7.3 min on 16 vCPUs (AMD EPYC).", "r²SCAN single point with band energies, 6 runs (76 atoms, 16 k-points): from 25 s (bands at 15 k-points) to 3.4 min (bands at 189 k-points) on 16 vCPUs (Intel Xeon), summing to 8.0 min.", "Together these used 4.1 vCPU-hours."]}}